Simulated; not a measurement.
{"series": "The ions of MH(NHMe)3, in the gas", "what_changes": "the central atom, M", "about": "These values are gathered from the members' own records, and the series may have further members that aren't given here. A pair of members is compared in the methods that have both. The methods disagree on it if two put it in opposite orders, each by more than any stated margin, and it's otherwise too close to tell if one is within that margin. Signs are counted likewise. A percentage is null where the mean size is within the margin. Agreement between methods doesn't show that they're right.", "quantities": [{"quantity": "the vertical ionisation energy, in eV", "methods_and_checks": ["Single points in PySCF, in a triple-zeta basis with diffuse functions (quadruple zeta for CCSD(T)), on ωB97X-D3(BJ) structures, with a shared spin–orbit shift and, unless the value is vertical, zero-point energy. A member may never have been made. The check that follows covers only the members that are marked as within it. On 24 measured vertical ionisation energies of transition metals' compounds (d⁰ and d¹⁰ halides and oxides, metallocenes and two carbonyls), ωB97M-V is off by a mean of 0.22 eV (2.3%), which passes the limit of 5% that was set beforehand, as do its trends."], "members": [{"member": "TiH(NHMe)3", "ωB97M-V": 8.68, "PBE0-D3(BJ)": 8.32, "r²SCAN-D4": 8.02, "B2GP-PLYP-D3(BJ)": 8.65, "CCSD(T)": 8.74}, {"member": "ZrH(NHMe)3", "ωB97M-V": 8.64, "PBE0-D3(BJ)": 8.09, "r²SCAN-D4": 7.74, "B2GP-PLYP-D3(BJ)": 8.62, "CCSD(T)": 8.7}, {"member": "VH(NHMe)3", "note": "ωB97M-V is 0.48 eV from CCSD(T) for this value, so the main value is unsure. CCSD(T) is unsure, since its triples move it by 0.70 eV for this value.", "ωB97M-V": 7.23, "PBE0-D3(BJ)": 7.08, "r²SCAN-D4": 6.67, "B2GP-PLYP-D3(BJ)": 6.43, "CCSD(T)": 6.75}], "agreement": {"margin": 0.05, "all methods": {"on_each_member's_sign": {"agree": 3, "disagree": 0}, "on_each_pair's_order": {"agree": 2, "disagree": 0, "too_close_to_tell": 1}}, "PBE0-D3(BJ) against ωB97M-V": {"on_each_member's_sign": {"agree": 3, "disagree": 0}, "on_each_pair's_order": {"agree": 2, "disagree": 0, "too_close_to_tell": 1}, "mean_difference": -0.353, "mean_absolute_difference_as_percent_of_the_mean_size": 4.3, "mean_absolute_difference_in_changes_between_members_as_percent_of_their_mean_size": 27.6}, "r²SCAN-D4 against ωB97M-V": {"on_each_member's_sign": {"agree": 3, "disagree": 0}, "on_each_pair's_order": {"agree": 2, "disagree": 0, "too_close_to_tell": 1}, "mean_difference": -0.707, "mean_absolute_difference_as_percent_of_the_mean_size": 8.6, "mean_absolute_difference_in_changes_between_members_as_percent_of_their_mean_size": 23.4}, "B2GP-PLYP-D3(BJ) against ωB97M-V": {"on_each_member's_sign": {"agree": 3, "disagree": 0}, "on_each_pair's_order": {"agree": 2, "disagree": 0, "too_close_to_tell": 1}, "mean_difference": -0.283, "mean_absolute_difference_as_percent_of_the_mean_size": 3.5, "mean_absolute_difference_in_changes_between_members_as_percent_of_their_mean_size": 53.8}, "CCSD(T) against ωB97M-V": {"on_each_member's_sign": {"agree": 3, "disagree": 0}, "on_each_pair's_order": {"agree": 2, "disagree": 0, "too_close_to_tell": 1}, "mean_difference": -0.12, "mean_absolute_difference_as_percent_of_the_mean_size": 2.4, "mean_absolute_difference_in_changes_between_members_as_percent_of_their_mean_size": 37.2}}}, {"quantity": "the adiabatic ionisation energy, in eV", "methods_and_checks": ["Single points in PySCF, in a triple-zeta basis with diffuse functions (quadruple zeta for CCSD(T)), on ωB97X-D3(BJ) structures, with a shared spin–orbit shift and, unless the value is vertical, zero-point energy. A member may never have been made. Each ion has the lowest form that any start reached. Other isomers weren't searched for, and may lie lower. The check that follows covers only the members that are marked as within it. On 23 measured adiabatic ionisation energies of transition metals' compounds (small oxides, carbonyls, Cp compounds and three monofluorides), ωB97M-V is off by a mean of 0.22 eV (2.9%), which passes the limit of 5% that was set beforehand, as do its trends."], "members": [{"member": "TiH(NHMe)3", "note": "TiH(NHMe)3⁺ has 1 stretched or broken Ti–H bond (2.68 Å) and 1 new N–H contact at a bonding distance (1.02 Å). So this value isn't comparable with an intact ion's.", "ωB97M-V": 6.19, "PBE0-D3(BJ)": 6.17, "r²SCAN-D4": 6.44, "B2GP-PLYP-D3(BJ)": 6.38, "CCSD(T)": 6.5}, {"member": "ZrH(NHMe)3", "ωB97M-V": 7.77, "PBE0-D3(BJ)": 7.53, "r²SCAN-D4": 7.42, "B2GP-PLYP-D3(BJ)": 7.73, "CCSD(T)": 7.84}, {"member": "VH(NHMe)3", "note": "ωB97M-V is 0.45 eV from CCSD(T) for this value, so the main value is unsure. CCSD(T) is unsure, since its triples move it by 0.65 eV for this value.", "ωB97M-V": 6.53, "PBE0-D3(BJ)": 6.4, "r²SCAN-D4": 6.05, "B2GP-PLYP-D3(BJ)": 5.78, "CCSD(T)": 6.08}], "agreement": {"margin": 0.05, "all methods": {"on_each_member's_sign": {"agree": 3, "disagree": 0}, "on_each_pair's_order": {"agree": 2, "disagree": 1}}, "PBE0-D3(BJ) against ωB97M-V": {"on_each_member's_sign": {"agree": 3, "disagree": 0}, "on_each_pair's_order": {"agree": 3, "disagree": 0}, "mean_difference": -0.13, "mean_absolute_difference_as_percent_of_the_mean_size": 1.9, "mean_absolute_difference_in_changes_between_members_as_percent_of_their_mean_size": 13.9}, "r²SCAN-D4 against ωB97M-V": {"on_each_member's_sign": {"agree": 3, "disagree": 0}, "on_each_pair's_order": {"agree": 2, "disagree": 1}, "mean_difference": -0.193, "mean_absolute_difference_as_percent_of_the_mean_size": 5.3, "mean_absolute_difference_in_changes_between_members_as_percent_of_their_mean_size": 46.2}, "B2GP-PLYP-D3(BJ) against ωB97M-V": {"on_each_member's_sign": {"agree": 3, "disagree": 0}, "on_each_pair's_order": {"agree": 2, "disagree": 1}, "mean_difference": -0.2, "mean_absolute_difference_as_percent_of_the_mean_size": 4.8, "mean_absolute_difference_in_changes_between_members_as_percent_of_their_mean_size": 59.5}, "CCSD(T) against ωB97M-V": {"on_each_member's_sign": {"agree": 3, "disagree": 0}, "on_each_pair's_order": {"agree": 2, "disagree": 1}, "mean_difference": -0.0233, "mean_absolute_difference_as_percent_of_the_mean_size": 4.1, "mean_absolute_difference_in_changes_between_members_as_percent_of_their_mean_size": 48.1}}}, {"quantity": "the adiabatic electron affinity, in eV", "methods_and_checks": ["Single points in PySCF, in a triple-zeta basis with diffuse functions (quadruple zeta for CCSD(T)), on ωB97X-D3(BJ) structures, with a shared spin–orbit shift and, unless the value is vertical, zero-point energy. A member may never have been made. Each ion has the lowest form that any start reached. Other isomers weren't searched for, and may lie lower. The check that follows covers only the members that are marked as within it. On 36 measured adiabatic electron affinities of transition metals' compounds (mostly oxides and carbonyls, with only two halides), ωB97M-V is off by a mean of 0.20 eV (9.8%), which passes the limit of 12% that was set beforehand, as do its trends."], "members": [{"member": "TiH(NHMe)3", "ωB97M-V": 0.47, "PBE0-D3(BJ)": 0.31, "r²SCAN-D4": 0.09, "B2GP-PLYP-D3(BJ)": 0.14, "CCSD(T)": 0.21}, {"member": "ZrH(NHMe)3", "note": "In ωB97M-V the anion lies above the neutral and a free electron, so it's at best metastable.", "ωB97M-V": -0.29, "PBE0-D3(BJ)": -0.2, "r²SCAN-D4": -0.18, "B2GP-PLYP-D3(BJ)": -0.39, "CCSD(T)": -0.29}, {"member": "VH(NHMe)3", "ωB97M-V": 1.02, "PBE0-D3(BJ)": 0.81, "r²SCAN-D4": 0.58, "B2GP-PLYP-D3(BJ)": 0.59, "CCSD(T)": 0.71}], "agreement": {"margin": 0.05, "all methods": {"on_each_member's_sign": {"agree": 3, "disagree": 0}, "on_each_pair's_order": {"agree": 3, "disagree": 0}}, "PBE0-D3(BJ) against ωB97M-V": {"on_each_member's_sign": {"agree": 3, "disagree": 0}, "on_each_pair's_order": {"agree": 3, "disagree": 0}, "mean_difference": -0.0933, "mean_absolute_difference_as_percent_of_the_mean_size": 25.8, "mean_absolute_difference_in_changes_between_members_as_percent_of_their_mean_size": 22.9}, "r²SCAN-D4 against ωB97M-V": {"on_each_member's_sign": {"agree": 3, "disagree": 0}, "on_each_pair's_order": {"agree": 3, "disagree": 0}, "mean_difference": -0.237, "mean_absolute_difference_as_percent_of_the_mean_size": 52.2, "mean_absolute_difference_in_changes_between_members_as_percent_of_their_mean_size": 42.0}, "B2GP-PLYP-D3(BJ) against ωB97M-V": {"on_each_member's_sign": {"agree": 3, "disagree": 0}, "on_each_pair's_order": {"agree": 3, "disagree": 0}, "mean_difference": -0.287, "mean_absolute_difference_as_percent_of_the_mean_size": 48.3, "mean_absolute_difference_in_changes_between_members_as_percent_of_their_mean_size": 25.2}, "CCSD(T) against ωB97M-V": {"on_each_member's_sign": {"agree": 3, "disagree": 0}, "on_each_pair's_order": {"agree": 3, "disagree": 0}, "mean_difference": -0.19, "mean_absolute_difference_as_percent_of_the_mean_size": 32.0, "mean_absolute_difference_in_changes_between_members_as_percent_of_their_mean_size": 23.7}}}, {"quantity": "the peak of the total cross section for ionisation by electrons, in Å²", "methods_and_checks": ["The binary-encounter-Bethe (BEB) model, on PySCF's Hartree–Fock orbitals with its threshold moved to DFT's ionisation energy, or on G₀W₀'s levels from ωB97X-D3(BJ). Both have core potentials beyond Ne. On 1 measured peak cross section of a transition metal's compound, BEB on Hartree–Fock's levels is off by 0.30 Å² (2.0%), but that is too few to judge."], "members": [{"member": "TiH(NHMe)3", "BEB on Hartree–Fock's levels": 20.2, "BEB on G₀W₀'s levels": 22.3}, {"member": "ZrH(NHMe)3", "BEB on Hartree–Fock's levels": 20.7, "BEB on G₀W₀'s levels": 23.3}, {"member": "VH(NHMe)3", "BEB on Hartree–Fock's levels": 19.5, "BEB on G₀W₀'s levels": 22.5}], "agreement": {"BEB on G₀W₀'s levels against BEB on Hartree–Fock's levels": {"on_each_member's_sign": {"agree": 3, "disagree": 0}, "on_each_pair's_order": {"agree": 2, "disagree": 1}, "mean_difference": 2.57, "mean_absolute_difference_as_percent_of_the_mean_size": 12.7, "mean_absolute_difference_in_changes_between_members_as_percent_of_their_mean_size": 75.0}}}, {"quantity": "the mean static electronic polarisability, in Å³", "methods_and_checks": ["ωB97M-V without its VV10 term, in PySCF, with all electrons in x2c-TZVPPall and diffuse functions. The polarisability is the electronic part alone, from the dipole in small static fields. The check that follows covers only the members that are marked as within it. On 16 measured polarisabilities (of hydrides, halides, three metallocenes and OsO4), ωB97M-V is off by a mean of 0.31 Å³ (3.6%), which passes the limit of 6% that was set beforehand, as do its trends."], "members": [{"member": "TiH(NHMe)3", "ωB97M-V": 16.4}, {"member": "ZrH(NHMe)3", "ωB97M-V": 16.8}, {"member": "VH(NHMe)3", "ωB97M-V": 16.5}]}]}